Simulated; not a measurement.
{"formula": "Ag2(BF4)F2", "space_group": "Pmc2_1", "property": "magnetic ground state among collinear orders", "method": {"name": "r²SCAN", "program": "dft", "known_error": "On oxides and halides that come out as metals without a U in our tests, it told rightly whether a magnet has a net moment or is an antiferromagnet in 25 of 44, and gave moments to 32 of 38 that have no magnetic order. Its competing phases and elements may have used one too. Put on one zero, their energies agreed within 0.13 meV per atom in nine of ten, but about one magnetic run in fifty ended in another state."}, "notes": ["The moments are spins alone, and a site's is that within a sphere whose radius is about 0.4 of its atom's shortest bond.", "A label such as Ag1 counts that element's sites, in the structure's order.", "Without a U, r²SCAN can turn an insulating oxide or halide with moments into a metal.", "r²SCAN can give a metal moments that are too large, or that the real one lacks, and can choose the wrong order."], "caution": "Some of these results are doubtful; see the notes after them.", "values": {"magnetic_order": "ferromagnetic", "kind_of_order_is_decided_in_this_method": false, "net_moment_μB_per_formula_unit": 1.0, "magnetisation_T": 0.088, "site_moments_μB": {"Ag1": 0.33, "Ag2": 0.3, "F2": 0.14, "F1": 0.15}, "spin_polarisation_at_fermi_level_percent": -100, "whole_band_gap_of_the_insulating_spin_eV": 3.56, "list_of_orders": [{"order": "spins opposed in none of the Ag1–Ag2 pairs at 3.51 Å, none of the Ag1–Ag1 pairs at 3.89 Å, none of the Ag2–Ag2 pairs at 3.90 Å, none of the Ag1–Ag2 pairs at 3.91 Å and all of the Ag1–Ag1 pairs at 5.13 Å", "energy_meV_per_magnetic_atom": -0.2}, {"order": "parallel spins", "energy_meV_per_magnetic_atom": 0}, {"order": "spins opposed in none of the Ag1–Ag2 pairs at 3.51 Å, none of the Ag1–Ag1 pairs at 3.89 Å, all of the Ag2–Ag2 pairs at 3.90 Å, all of the Ag1–Ag2 pairs at 3.91 Å and all of the Ag1–Ag1 pairs at 5.13 Å", "energy_meV_per_magnetic_atom": 12.4}, {"order": "spins opposed in all of the Ag1–Ag2 pairs at 3.51 Å, all of the Ag1–Ag1 pairs at 3.89 Å, all of the Ag2–Ag2 pairs at 3.90 Å, none of the Ag1–Ag2 pairs at 3.91 Å and none of the Ag1–Ag1 pairs at 5.13 Å", "energy_meV_per_magnetic_atom": 32}]}, "structure": {"cell": {"a": 5.13, "b": 7.777, "c": 6.671}, "sites": [["Ag", "2a", 0, 0.129, 0], ["Ag", "2a", 0, 0.37, 0.4456], ["B", "2b", 0.5, 0.1906, 0.6124], ["F", "2a", 0, 0.1073, 0.3374], ["F", "2a", 0, 0.392, 0.1025], ["F", "2b", 0.5, 0.0162, 0.5738], ["F", "2b", 0.5, 0.2882, 0.436], ["F", "4c", 0.2755, 0.2374, 0.7239]], "relaxed_in": "r²SCAN", "starting_structure": "a calculated one from the Alexandria database"}, "ground_state": {"method": "r²SCAN", "program": "dft", "energy_above_hull_meV_per_atom": 38}, "notes_on_the_results": {"notes": ["By their coarse meshes of k-points, the list's energies can be several meV off.", "The polarisation is averaged over about 0.1 eV, and is negative since it favours the minority spin.", "The crystal's relaxation began in space group P1 with 18 atoms in the primitive cell, and ended within 0.03 Å of the higher symmetry of space group Pmc2_1.", "The magnetic order is undecided, since the lowest states are too close to rank with confidence. One of them has opposed spins and no net moment, and the values are for another.", "No state is clearly lower than this one, of those found from 19 collinear starts. The list's distances and energies, per Ag, are from rougher runs with fewer k-points, on the structure relaxed from parallel spins. With the two compared states relaxed and with the full k-points, the best other state lies 0.1 meV per Ag lower. That is so slight that parallel spins are shown by convention. The list leaves out further states, from +12.6 up.", "It is a half-metal, with its gap in the majority spin."]}}